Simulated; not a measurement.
{"formula": "Zr5Si2Se2", "space_group": "Cmce", "property": "electric field gradients and quadrupole couplings", "method": {"name": "r²SCAN", "program": "dft", "known_error": "In our tests on 74 crystals, 83 quadrupole couplings of various elements lay typically 10% from the measured ones, and within 25% four times in five, though small ones can be far off."}, "notes": ["The gradients are for atoms at rest. Vzz is the tensor's principal value of largest size. A coupling is the size of eQVzz/h, for the isotope's tabulated quadrupole moment Q (Stone, IAEA, INDC(NDS)-0833, 2021). A site's number counts its element's sites in the structure's order."], "caution": "Some of these results are doubtful; see the notes after them.", "structure": {"cell": {"a": 13.952, "b": 7.049, "c": 7}, "sites": [["Zr", "4a", 0, 0, 0], ["Zr", "16g", 0.129, 0.1689, 0.331], ["Si", "8f", 0, 0.1244, 0.6243], ["Se", "8d", 0.2036, 0, 0]], "relaxed_in": "r²SCAN", "starting_structure": "a calculated one from the Alexandria database"}, "values": {"sites": {"Zr1": {"Vzz_1e21_V_per_m2": 13.9, "asymmetry": 0.08, "Vzz_axis": "along a (towards a neighbouring Se)", "isotope": "91Zr", "quadrupole_coupling_size_MHz": 59.2, "highest_NQR_line_MHz": 17.7}, "Zr2": {"Vzz_1e21_V_per_m2": -1.48, "asymmetry": 0.29, "Vzz_axis": "at 84° to its shortest bond (to Si)", "isotope": "91Zr", "quadrupole_coupling_size_MHz": 6.28, "highest_NQR_line_MHz": 1.85}, "Si": {"Vzz_1e21_V_per_m2": 1.86, "asymmetry": 0.48}, "Se": {"Vzz_1e21_V_per_m2": -4.9, "asymmetry": 0.62}}}, "ground_state": {"method": "r²SCAN", "program": "dft", "energy_above_hull_meV_per_atom": 50, "magnetic_order": "none"}, "notes_on_the_results": {"notes": ["At Si and Se, a coarser mesh of k-points may change the gradient by up to a quarter, or by 0.04 × 10²¹ V/m² where it is small."]}, "run_times": {"this_property": ["r²SCAN single point with electric field gradients, 2 runs (18 atoms): 13 s (256 k-points) and 30 s (640 k-points) on 16 vCPUs (Intel Xeon)."]}}